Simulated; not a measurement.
{"formula": "YAuIn", "space_group": "P-62m", "property": "Bader charges", "method": {"name": "r²SCAN, with Bader's analysis of the density", "program": "our DFT code", "known_error": "In our tests on over 100 crystals, our DFT code's and VASP's mean charges of an element differed by 0.01 e in the median, and by about 0.3 e at most, in perchlorates, where our DFT code's match a calculation with all the electrons."}, "notes": ["Sites are numbered by element in the order of the structure's list, and are given only where an element's atoms differ by 0.05 e or more.", "A Bader charge is not an oxidation state: in a salt it's usually smaller, and in an alloy it also counts how the atoms share the space.", "Our own script averages the atoms' charges, and gives any maximum of the density on a bond between two like atoms of a non-metal or metalloid to those atoms.", "Electrons between the atoms, as in an electride, count as an atom's unless the density has a maximum there.", "The values leave out spin–orbit coupling."], "caution": "The crystal's structure or ground state is in some doubt; see the notes after the results.", "structure": {"cell": {"a": 7.756, "c": 3.935}, "sites": [["Y", "3f", 0.4034, 0, 0], ["Au", "1a", 0, 0, 0], ["Au", "2d", "1/3", "2/3", 0.5], ["In", "3g", 0.7378, 0, 0.5]], "relaxed_in": "r²SCAN", "starting_structure": "a measured one from the Crystallography Open Database"}, "values": {"mean_charges_e": {"Y": 1.74, "Au": -1.7, "In": -0.04}, "charges_of_unlike_sites_e": {"Au1": -1.46, "Au2": -1.81}, "mean_basin_volumes_Å3": {"Y": 16.0, "Au": 29.0, "In": 23.3}}, "ground_state": {"method": "r²SCAN", "program": "our DFT code", "energy_above_hull_meV_per_atom": 0, "magnetic_order": "none"}, "notes_on_the_results": {"notes": ["The remaining notes are on the crystal's structure and ground state.", "Learned potentials relaxed some other structures of this formula and put them higher, and DFT didn't calculate them, so one may still be lower."]}, "run_times": {"this_property": ["Our DFT code, r²SCAN single point with Bader charges (9 atoms, 588 k-points): 50 s on 4 vCPUs (AMD EPYC)."]}}